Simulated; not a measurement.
{"formula": "YPuO4", "space_group": "P4/mmm", "property": "orbital make-up of the electronic states", "method": {"name": "r²SCAN+U (U = 1 eV on Pu), with Löwdin's projections of the states", "program": "dft", "known_error": "We haven't tested it with a U on an f shell, and without a U another choice of orbitals often changes a share by 10 to 60% of itself, and typically moves a centre by 0.1 eV, or by 0.3 for an early metal's d and 0.7 for a metal's p."}, "notes": ["The DFT code projects the states on free atoms' orbitals, made orthogonal by Löwdin's method, and our own script averages over energy, so counts and shares are approximate.", "A shell's centre is the mean energy of the middle 80% of its filled states, over all its element's atoms, and its marks are the means around their 10% and 90% points. Its count includes its share of the bonds, so a formally empty shell has one too.", "What a shell has below the lowest energy that is counted, as in the 2s bands of N, O and F, is left out, so its count can be short.", "Energies are from the valence-band top, and states are counted down to −12 eV. A shell may have gaps between its marks, so its centre is a mean and needn't be a level. Weight in a distant band can pull a mark far out, and the centre too.", "The U lowers the filled states of the shell that it acts on and raises the empty ones, so these figures depend on its size.", "In reality the 5f states of Pu are much changed by spin–orbit coupling and by correlation, which are left out, so their figures are only a rough guide.", "The shares of the highest filled and the lowest empty state are means over any states that are degenerate with them. Those within 0.3 eV can differ, since a flatter band nearby can outweigh that state.", "The rest of the states lies in shells that aren't named, such as most elements' outer s, or in no orbital, as between the atoms. Most metals' empty p shells aren't projected on, so their neighbours' counts and shares take in part of that weight.", "The d shells of Y and Pu are wide enough to take in part of the neighbours' states, so their weight in the filled states can be too high.", "The remaining notes are on the crystal's structure and ground state.", "r²SCAN+U can choose the wrong magnetic order, or give one to a crystal that really has none."], "caution": "The crystal's structure or ground state is in some doubt; see the notes after the results.", "values": {"filled_shells": {"Y 4d": {"electrons_per_atom": 1.1, "centre_eV": -2.98, "lower_mark_eV": -4.3, "upper_mark_eV": -1.1}, "Pu 6d": {"electrons_per_atom": 1.4, "centre_eV": -3.61, "lower_mark_eV": -4.4, "upper_mark_eV": -1.9}, "Pu 5f": {"electrons_per_atom": 4.6, "centre_eV": -1.69, "lower_mark_eV": -3.4, "upper_mark_eV": -0.7}, "O 2p": {"electrons_per_atom": 4.7, "centre_eV": -2.35, "lower_mark_eV": -4.1, "upper_mark_eV": -0.8}}, "shares_within_0.3_eV_of_the_valence_band_top_percent": {"O 2p": 96, "Pu 5f": 2, "Y 4d": 1, "the rest": 1}, "shares_within_0.3_eV_of_the_conduction_band_bottom_percent": {"Pu 5f": 88, "O 2p": 7, "Y 4d": 1, "Pu 6d": 1, "the rest": 3}, "shares_of_the_highest_filled_state_percent": {"O 2p": 99, "the rest": 1}, "shares_of_the_lowest_empty_state_percent": {"Pu 5f": 95, "Y 4d": 4, "the rest": 1}, "other_spins_edge_below_the_valence_band_top_eV": 0.08, "other_spins_edge_above_the_conduction_band_bottom_eV": 1.26, "top_and_bottom_have_opposite_spins": false}, "structure": {"cell": {"a": 3.749, "c": 5.341}, "sites": [["Y", "1a", 0, 0, 0], ["Pu", "1d", 0.5, 0.5, 0.5], ["O", "4i", 0, 0.5, 0.2619]], "relaxed_in": "r²SCAN+U (U = 1 eV on Pu)", "starting_structure": "a calculated one, made by putting other elements into a structure from the Materials Project or the Crystallography Open Database and relaxing it with the learned potential PET-OMat"}, "ground_state": {"method": "r²SCAN+U", "program": "dft", "energy_above_hull_meV_per_atom": 41, "magnetic_order": "ferromagnetic", "kind_of_order_is_decided_in_this_method": false}, "notes_on_the_results": {"notes": ["The remaining notes are on the crystal's structure and ground state.", "The crystal lies 41 meV per atom above another structure of this formula, one from OQMD in space group R-3m.", "The ground state's moments on plutonium are the spins alone, without the orbital moments that spin–orbit coupling brings. The real moments on plutonium, and their order, may be quite different, or they may vanish.", "The magnetic order is undecided, since the lowest states are too close to rank with confidence.", "The gap depends on the order: in r²SCAN+U and on the same k-points, another state, with opposed spins and no net moment, has a gap that is 0.17 eV wider.", "The electrons with a U may settle in several states, and this is the lowest that a search found in this cell."]}, "run_times": {"this_property": ["r²SCAN+U single point with density of states (6 atoms, 384 k-points, 2,475-point k-mesh for the density of states, spin-polarised): 19 s on 16 vCPUs (Intel Xeon)."]}}